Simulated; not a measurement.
{"formula": "SrAg5Se4", "space_group": "Immm", "property": "electric field gradients and quadrupole couplings", "method": {"name": "r²SCAN", "program": "dft", "known_error": "In our tests on 74 crystals, 83 quadrupole couplings of various elements lay typically 10% from the measured ones, and within 25% four times in five, though small ones can be far off."}, "notes": ["The gradients are for atoms at rest. Vzz is the tensor's principal value of largest size. A coupling is the size of eQVzz/h, for the isotope's tabulated quadrupole moment Q (Stone, IAEA, INDC(NDS)-0833, 2021). A site's number counts its element's sites in the structure's order."], "caution": "Some of these results are doubtful; see the notes after them.", "values": {"sites": {"Ag1": {"Vzz_1e21_V_per_m2": 11.0, "asymmetry": 0.29}, "Ag2": {"Vzz_1e21_V_per_m2": 3.46, "asymmetry": 0.8}, "Sr": {"Vzz_1e21_V_per_m2": 0.51, "asymmetry": 0.22, "Vzz_axis": "along b", "isotope": "87Sr", "quadrupole_coupling_size_MHz": 3.74, "highest_NQR_line_MHz": 0.62}, "Se1": {"Vzz_1e21_V_per_m2": -4.97, "asymmetry": 0.24}, "Se2": {"Vzz_1e21_V_per_m2": -21.7, "asymmetry": 0.23}}}, "structure": {"cell": {"a": 4.237, "b": 7.877, "c": 14.479}, "sites": [["Ag", "2a", 0, 0, 0], ["Ag", "8l", 0, 0.2134, 0.3208], ["Sr", "2d", 0.5, 0, 0.5], ["Se", "4h", 0, 0.2836, 0.5], ["Se", "4j", 0.5, 0, 0.2814]], "relaxed_in": "r²SCAN", "starting_structure": "a calculated one from the Alexandria database"}, "ground_state": {"method": "r²SCAN", "program": "dft", "energy_above_hull_meV_per_atom": 68, "magnetic_order": "none"}, "notes_on_the_results": {"notes": ["At Sr, a coarser mesh of k-points changes the gradient by 6%.", "At Ag1, Ag2, Se1 and Se2, a coarser mesh of k-points may change the gradient by up to a quarter, or by 0.04 × 10²¹ V/m² where it is small."]}, "run_times": {"this_property": ["r²SCAN single point with electric field gradients, 2 runs (10 atoms): 17 s (960 k-points) and 28 s (1,728 k-points) on 16 vCPUs (AMD EPYC)."]}}